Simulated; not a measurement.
{"material": "amorphous MgSiO₃ on GaAs", "family": "amorphous insulators on silicon, germanium and other cubic channels", "design": {"channel": "GaAs", "host": "Si", "guest": "Mg", "share": 0.5, "nitrogen": 0}, "what": "one cell of amorphous MgSiO₃", "formula": "Mg24O72Si24", "method": "Quenched from the melt with the learned potential PET-MAD, which also gave the vibrations, and relaxed with its cell in r²SCAN (our DFT code). The gap with vibrations is from one snapshot, so its difference from the gap at rest is noisy. A gap is at Γ. It passes over one filled level for every 20 anions, and up to as many empty ones that are spread over fewer than ten atoms. The optical permittivity is from r²SCAN in VASP.", "check_against_measurements": {"summary": "This method failed its check, against internal photoemission from one group on 12 channels and photoemission from seven groups on silicon. Between channels, a change in the insulator's conduction edge over the channel's valence edge was 0.68 eV off (root mean square), where 0.5 was allowed and predicting no change gives 0.70. A change of insulator was 0.69 eV off for electrons, against 0.64, and 0.87 for holes, against 0.92. Without silica, both were about twice as far off as predicting no change. Against internal photoemission, the conduction edges of insulators other than silica lay 0.5 eV too low on silicon, on average, and 0.5 eV too high on germanium. Barriers for holes were 0.7 eV too high on average, and Al₂O₃'s and HfO₂'s on silicon 0.9 to 2.3 eV too high. Nine of the alloy channels weren't compared, SiGe among them. The channel's gap, which the barrier for electrons subtracts, is unchecked, as are the density, the permittivity and the bonds.", "properties": {}}, "caveats": ["By our own rule, a cell is partly crystallised if its cations' strongest Bragg peak is over half a perfect crystal's. Glassy ones have 0.15 to 0.4 of it, and some lie between.", "The hybrid's gaps of these glasses can miss those of real films by about 2 eV either way. Silica's is 9.9 eV against a measured 8.9 (Afanas'ev and Stesmans, 2000)."], "quench_ps": 13.8, "partly_crystallised": false, "density_g_cm3": 2.545, "optical_permittivity_zz": 2.374, "gap_ev": {"r2scan": 4.681, "hse06": 5.79, "dielectric_dependent_pbe0": 8.255, "dielectric_dependent_pbe0_with_vibrations": 7.88}, "cations": {"Mg": {"anions_around": 4.667, "median_bond_angstrom": 2.028}, "Si": {"anions_around": 4.0, "median_bond_angstrom": 1.628}}, "largest_force_left_ev_angstrom": 0.029, "structure_from_learned_potential": {"lattice_angstrom": [[11.652, 0.0, 0.0], [0.0, 11.652, 0.0], [0.0, 0.0, 11.652]], "sites_fractional": [["O", 0.9485, 0.2694, 0.7585], ["O", 0.85, 0.4067, 0.1138], ["O", 0.3292, 0.9628, 0.2633], ["O", 0.8974, 0.8298, 0.867], ["O", 0.0093, 0.3372, 0.9592], ["O", 0.5514, 0.0217, 0.238], ["O", 0.1809, 0.1112, 0.0781], ["Si", 0.1172, 0.7046, 0.1352], ["Si", 0.5644, 0.129, 0.7926], ["O", 0.095, 0.9447, 0.8858], ["O", 0.7091, 0.6528, 0.2065], ["O", 0.7735, 0.0286, 0.2629], ["O", 0.63, 0.4496, 0.623], ["O", 0.5604, 0.2569, 0.5185], ["Mg", 0.639, 0.2298, 0.0269], ["O", 0.3199, 0.6414, 0.3233], ["Si", 0.2482, 0.0802, 0.4908], ["Mg", 0.3217, 0.0502, 0.7254], ["Si", 0.1485, 0.5596, 0.7575], ["Si", 0.9904, 0.3834, 0.8265], ["O", 0.2223, 0.1718, 0.391], ["Si", 0.4271, 0.484, 0.0988], ["Si", 0.426, 0.3195, 0.9092], ["Mg", 0.1983, 0.3198, 0.4696], ["Si", 0.9704, 0.9399, 0.8223], ["Si", 0.9961, 0.6829, 0.6003], ["Mg", 0.351, 0.7344, 0.6733], ["O", 0.3807, 0.5711, 0.9978], ["O", 0.3865, 0.093, 0.5182], ["Mg", 0.5718, 0.9162, 0.9776], ["Mg", 0.3755, 0.4676, 0.6536], ["Mg", 0.8245, 0.1783, 0.8238], ["O", 0.3134, 0.048, 0.8965], ["O", 0.8949, 0.504, 0.3102], ["Si", 0.0129, 0.9068, 0.2374], ["Si", 0.4291, 0.9929, 0.1719], ["Mg", 0.2563, 0.8901, 0.8828], ["O", 0.5991, 0.7388, 0.987], ["O", 0.7417, 0.8328, 0.4645], ["O", 0.5418, 0.6598, 0.3584], ["Si", 0.9115, 0.2739, 0.4749], ["O", 0.9839, 0.5705, 0.5195], ["Mg", 0.9156, 0.1204, 0.2498], ["O", 0.7813, 0.2913, 0.9482], ["O", 0.4309, 0.521, 0.4921], ["Mg", 0.208, 0.0863, 0.2469], ["O", 0.5281, 0.2182, 0.9005], ["O", 0.1057, 0.4276, 0.7597], ["O", 0.0545, 0.0297, 0.2866], ["Si", 0.4186, 0.6416, 0.4278], ["Mg", 0.5624, 0.4211, 0.4698], ["O", 0.6436, 0.5479, 0.8295], ["Mg", 0.1431, 0.9158, 0.6195], ["Mg", 0.2836, 0.8374, 0.3704], ["O", 0.8392, 0.3961, 0.5012], ["O", 0.567, 0.0003, 0.8334], ["O", 0.8677, 0.7402, 0.6138], ["O", 0.9281, 0.1819, 0.0948], ["Si", 0.669, 0.0829, 0.1915], ["O", 0.0628, 0.788, 0.5434], ["O", 0.1193, 0.8114, 0.2274], ["Mg", 0.0175, 0.1607, 0.6421], ["Si", 0.2456, 0.5269, 0.2791], ["O", 0.3437, 0.3129, 0.571], ["O", 0.6551, 0.6828, 0.6353], ["O", 0.2104, 0.9505, 0.4654], ["O", 0.3092, 0.2611, 0.9563], ["Mg", 0.7079, 0.2808, 0.607], ["Mg", 0.0371, 0.0629, 0.0131], ["O", 0.9988, 0.6764, 0.0719], ["O", 0.0415, 0.6495, 0.7293], ["O", 0.1757, 0.5895, 0.8921], ["O", 0.6784, 0.053, 0.0502], ["O", 0.4419, 0.9013, 0.0728], ["Si", 0.6053, 0.5646, 0.6963], ["O", 0.9659, 0.9402, 0.1107], ["O", 0.7938, 0.6215, 0.0105], ["Mg", 0.7761, 0.3554, 0.2632], ["O", 0.4107, 0.3988, 0.8035], ["Si", 0.8969, 0.3019, 0.0361], ["O", 0.6441, 0.4542, 0.3236], ["O", 0.2785, 0.8874, 0.7116], ["Si", 0.2984, 0.1307, 0.0069], ["O", 0.5296, 0.5522, 0.1574], ["O", 0.6735, 0.2235, 0.1911], ["O", 0.7491, 0.836, 0.1129], ["Si", 0.7473, 0.7184, 0.5409], ["O", 0.7687, 0.607, 0.4609], ["Si", 0.8767, 0.5203, 0.4434], ["O", 0.0427, 0.278, 0.5169], ["O", 0.1995, 0.4495, 0.3764], ["Mg", 0.9324, 0.6687, 0.9071], ["O", 0.3953, 0.1179, 0.1096], ["Si", 0.6089, 0.5764, 0.2693], ["O", 0.2213, 0.7393, 0.0463], ["O", 0.3288, 0.454, 0.1887], ["O", 0.6813, 0.1826, 0.7421], ["O", 0.1475, 0.5857, 0.1995], ["O", 0.901, 0.0465, 0.8911], ["O", 0.9849, 0.9746, 0.6845], ["O", 0.3783, 0.7525, 0.4986], ["Mg", 0.7614, 0.4775, 0.9203], ["Mg", 0.5068, 0.6435, 0.8837], ["Si", 0.7058, 0.7121, 0.0708], ["Mg", 0.8946, 0.5656, 0.1553], ["O", 0.8866, 0.2527, 0.3408], ["Mg", 0.8275, 0.9459, 0.0161], ["O", 0.4856, 0.3793, 0.027], ["O", 0.1855, 0.1016, 0.6186], ["Si", 0.2807, 0.6577, 0.9511], ["O", 0.9074, 0.4947, 0.8434], ["O", 0.4576, 0.1576, 0.7032], ["O", 0.9228, 0.8522, 0.3277], ["Si", 0.4397, 0.2129, 0.57], ["Mg", 0.7588, 0.8608, 0.2903], ["O", 0.8487, 0.1848, 0.5614], ["O", 0.2505, 0.5844, 0.6718], ["Mg", 0.9141, 0.8742, 0.4971], ["O", 0.4727, 0.6093, 0.7141], ["O", 0.3516, 0.7397, 0.8669]]}, "structure_after_r2scan": {"lattice_angstrom": [[12.093, 0.221, 0.053], [0.221, 11.454, 0.135], [0.053, 0.135, 11.357]], "sites_fractional": [["O", 0.9658, 0.2609, 0.765], ["O", 0.8383, 0.404, 0.1039], ["O", 0.3292, 0.9677, 0.2725], ["O", 0.9238, 0.8182, 0.8345], ["O", 0.0046, 0.3219, 0.9707], ["O", 0.5404, 0.0548, 0.2578], ["O", 0.1748, 0.1095, 0.0766], ["Si", 0.1207, 0.7037, 0.1252], ["Si", 0.5548, 0.1172, 0.797], ["O", 0.0865, 0.9655, 0.8747], ["O", 0.7062, 0.6644, 0.2015], ["O", 0.7621, 0.0324, 0.2595], ["O", 0.622, 0.4379, 0.6163], ["O", 0.5455, 0.2493, 0.5108], ["Mg", 0.6353, 0.2446, 0.0197], ["O", 0.3185, 0.6523, 0.3275], ["Si", 0.2485, 0.0791, 0.4901], ["Mg", 0.3251, 0.0371, 0.7277], ["Si", 0.1593, 0.5485, 0.759], ["Si", 0.0003, 0.3751, 0.8334], ["O", 0.216, 0.175, 0.3898], ["Si", 0.4365, 0.4798, 0.11], ["Si", 0.4191, 0.3143, 0.912], ["Mg", 0.1862, 0.3222, 0.4719], ["Si", 0.9661, 0.9454, 0.8141], ["Si", 0.0012, 0.6801, 0.5984], ["Mg", 0.3519, 0.7296, 0.6763], ["O", 0.3806, 0.5738, 0.0164], ["O", 0.3821, 0.0859, 0.5132], ["Mg", 0.5816, 0.9152, 0.9931], ["Mg", 0.3807, 0.4635, 0.6486], ["Mg", 0.8245, 0.1791, 0.7862], ["O", 0.3071, 0.0344, 0.9008], ["O", 0.9062, 0.5006, 0.2969], ["Si", 0.0093, 0.9052, 0.238], ["Si", 0.4337, 0.9997, 0.1889], ["Mg", 0.2359, 0.885, 0.8849], ["O", 0.6054, 0.736, 0.9799], ["O", 0.7461, 0.8477, 0.4779], ["O", 0.5362, 0.6645, 0.3477], ["Si", 0.9002, 0.2827, 0.4936], ["O", 0.9963, 0.5779, 0.5031], ["Mg", 0.9037, 0.1186, 0.2644], ["O", 0.7806, 0.2898, 0.9324], ["O", 0.432, 0.5181, 0.4848], ["Mg", 0.1987, 0.0822, 0.2492], ["O", 0.5193, 0.2114, 0.9021], ["O", 0.1165, 0.4161, 0.7721], ["O", 0.0478, 0.0301, 0.2856], ["Si", 0.4221, 0.6454, 0.4252], ["Mg", 0.5569, 0.4145, 0.458], ["O", 0.6447, 0.5367, 0.8271], ["Mg", 0.1402, 0.9151, 0.6203], ["Mg", 0.2877, 0.836, 0.3747], ["O", 0.8513, 0.4173, 0.5063], ["O", 0.5536, 0.9861, 0.8396], ["O", 0.8729, 0.7301, 0.618], ["O", 0.904, 0.1675, 0.0957], ["Si", 0.6553, 0.101, 0.2008], ["O", 0.0592, 0.7934, 0.5483], ["O", 0.1121, 0.8055, 0.2244], ["Mg", 0.0402, 0.1589, 0.6527], ["Si", 0.2563, 0.5323, 0.2849], ["O", 0.3364, 0.3095, 0.5699], ["O", 0.6668, 0.6678, 0.6262], ["O", 0.2072, 0.9508, 0.4652], ["O", 0.3039, 0.2566, 0.9503], ["Mg", 0.6768, 0.2698, 0.6101], ["Mg", 0.034, 0.0653, 0.011], ["O", 0.0093, 0.6664, 0.0641], ["O", 0.0509, 0.6348, 0.7261], ["O", 0.1915, 0.5807, 0.8935], ["O", 0.6617, 0.0709, 0.0572], ["O", 0.4741, 0.894, 0.1118], ["Si", 0.6071, 0.5565, 0.6906], ["O", 0.9626, 0.9376, 0.108], ["O", 0.8039, 0.629, 0.0038], ["Mg", 0.7753, 0.3605, 0.2642], ["O", 0.4099, 0.4026, 0.8064], ["Si", 0.8837, 0.2925, 0.0294], ["O", 0.6552, 0.4641, 0.3304], ["O", 0.269, 0.8791, 0.7135], ["Si", 0.2912, 0.1247, 0.0068], ["O", 0.5476, 0.5392, 0.1486], ["O", 0.669, 0.2422, 0.194], ["O", 0.7459, 0.8498, 0.0957], ["Si", 0.7583, 0.721, 0.5409], ["O", 0.7892, 0.6294, 0.4381], ["Si", 0.8902, 0.5315, 0.4312], ["O", 0.0317, 0.2689, 0.5179], ["O", 0.1971, 0.4607, 0.3824], ["Mg", 0.9419, 0.6644, 0.896], ["O", 0.3859, 0.1128, 0.1081], ["Si", 0.6133, 0.5827, 0.2633], ["O", 0.2136, 0.7523, 0.0273], ["O", 0.3548, 0.453, 0.2176], ["O", 0.668, 0.167, 0.746], ["O", 0.1767, 0.5851, 0.1805], ["O", 0.8846, 0.043, 0.883], ["O", 0.9816, 0.989, 0.6708], ["O", 0.3854, 0.7556, 0.5021], ["Mg", 0.7701, 0.4814, 0.9164], ["Mg", 0.5119, 0.6443, 0.8822], ["Si", 0.7126, 0.7203, 0.0612], ["Mg", 0.903, 0.5581, 0.1384], ["O", 0.8671, 0.2483, 0.3604], ["Mg", 0.8176, 0.9938, 0.044], ["O", 0.477, 0.3684, 0.0329], ["O", 0.1941, 0.1019, 0.6236], ["Si", 0.2867, 0.6551, 0.9507], ["O", 0.9174, 0.4896, 0.8455], ["O", 0.4525, 0.148, 0.7023], ["O", 0.9201, 0.8588, 0.3334], ["Si", 0.4303, 0.206, 0.5662], ["Mg", 0.7611, 0.8609, 0.2959], ["O", 0.8301, 0.2089, 0.5912], ["O", 0.256, 0.5768, 0.6693], ["Mg", 0.9133, 0.8862, 0.5133], ["O", 0.4805, 0.6087, 0.7069], ["O", 0.359, 0.7329, 0.8642]]}, "run_times": ["r²SCAN and HSE06 on the channel's crystal in our DFT code (8 atoms): 46 s on 16 vCPUs (Intel Xeon).", "melt, quench and vibrations of the glass with PET-MAD, 6 runs (120 atoms): 3,242 to 4,259 s each on 4 vCPUs (AMD EPYC).", "r²SCAN relaxation of the glass in our DFT code, 6 runs (120 atoms): 161 to 710 s each on 16 vCPUs (Intel Xeon).", "levels of the glass in our DFT code, once with HSE06 and twice with dielectric-dependent PBE0, 6 runs (120 atoms): 285 to 844 s each on 16 vCPUs (AMD EPYC, Intel Xeon).", "melt and quench of the insulator on the channel with PET-MAD, 10 runs (255 atoms): 648 to 1,406 s each on 16 vCPUs (AMD EPYC, Intel Xeon).", "r²SCAN relaxation of the stack in our DFT code, 10 runs (255 atoms): 219 to 550 s each on 16 vCPUs (AMD EPYC, Intel Xeon)."]}